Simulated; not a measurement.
{"material": "monolayer SnS on TiS₂", "family": "contacts to monolayer semiconductors", "design": {"channel": "SnS", "contact": "TiS2", "face": null}, "system": "monolayer SnS on TiS₂", "channel": "SnS", "contact": "TiS₂", "contact_structure": "1T", "contact_face": "(0001)", "method": "One unstrained sheet on a slab of the contact, relaxed in r²SCAN+rVV10 by our DFT code, with 0.1 eV of Gaussian smearing, from a structure that the learned potential PET-MAD had chosen and relaxed. The free sheet's HSE06 band edges, with spin–orbit shifts from r²SCAN in VASP, are placed by the electrostatic potential at the sheet's innermost atoms. The values are the cells' weighted mean.", "check_against_measurements": {"summary": "Against published spectra of 18 monolayers on clean conductors (such as those of Bruix et al.), hole barriers were 0.20 eV off (root mean square, and 0.64 at worst), and the change from one channel to another 0.13 eV off, while three monolayer transistors' electron barriers (Xing et al. and Liu et al.) were 0.16 to 0.63 eV under the calculated ones. The change from one contact to another is much less sure: in those spectra it was 0.23 eV off, no better than predicting no change (0.20), and in devices, mostly of thicker flakes that were calculated as one sheet, it was 0.34 eV off against 0.42, a gain that rests on one laboratory's series, with only 5 of 14 large calculated changes measured at half their size or more. One more measured contact gave no result, as its relaxation didn't settle. A later comparison, with one spectrum each of MoSSe, WSSe, PtTe₂, phosphorene, arsenene and PbI₂ (such as that of Sakano et al.), was worse: their hole barriers were 0.38 eV off (0.73 for phosphorene), and a change of channel 0.41 eV, against 0.73 for predicting none. Beyond those, only the dichalcogenides of Mo and W, PtSe₂, InSe and GaSe were compared. The other properties, the metallic compounds and most of the other contacts weren't.", "properties": {"electron barrier": {"bar": "missed, with an error of 0.23 eV in a change of contact in spectra, against 0.20 for predicting no change, though it met the bar in devices and, over all the spectra, for a change of channel", "least_change_taken_as_resolved": "0.45 eV"}, "hole barrier": {"bar": "missed, with an error of 0.23 eV in a change of contact in spectra, against 0.20 for predicting no change, though it met the bar in devices and, over all the spectra, for a change of channel", "least_change_taken_as_resolved": "0.45 eV"}}, "failed": {"a barrier's change between two contacts, against spectra": "an error in a change of 0.23 eV, against a bar of 0.40 and 0.20 for predicting no change, though it beat that against devices"}}, "limits": "This is an ideal, clean and static contact to an undoped sheet, unlike a metal that is evaporated straight onto one. The free sheet's edges are moved rigidly, which leaves out the contact's screening of the gap and the mixing of their states. Barriers read from transistors can be far lower. Only pure Fe, Co and Ni have spin, and no charge density wave is looked for, though a contact's free top layer can relax into one. The sheet can shift one thin slab's work function by up to about 0.3 eV.", "definitions": "The electron barrier is the sheet's conduction edge less the Fermi level, and the hole barrier the Fermi level less its valence edge. The spacing is between the two facing planes of atoms. The work of separation parts the two without letting either relax.", "free_sheet": {"structure": "puckered", "lattice_A": [3.959, 4.351], "ionisation_energy_eV": 5.134, "electron_affinity_eV": 2.996}, "values": {"electron_barrier_eV": 1.908, "hole_barrier_eV": 0.23, "work_function_of_slab_underside_eV": 5.918, "vacuum_level_change_on_adding_sheet_eV": -0.949, "rigid_work_of_separation_J_per_m2": 0.406, "spacing_between_outer_planes_A": 2.956}, "cells": [{"contact_thickness": "2 layers", "contact_strains": [0.0079, -0.0102], "area_A2": 120.58, "weight": 1, "values": {"electron_barrier_eV": 1.908, "hole_barrier_eV": 0.23, "work_function_of_slab_underside_eV": 5.918, "vacuum_level_change_on_adding_sheet_eV": -0.949, "rigid_work_of_separation_J_per_m2": 0.406, "spacing_between_outer_planes_A": 2.956}, "largest_force_eV_per_A": 0.013, "structure_from_learned_potential": {"cell_A": [[-7.919, 4.351, 0.0], [-3.959, -13.052, 0.0], [0.0, 0.0, 28.6]], "symbols": ["Sn", "Sn", "S", "S", "Sn", "Sn", "S", "S", "Sn", "Sn", "S", "S", "Sn", "Sn", "S", "S", "Sn", "Sn", "S", "S", "Sn", "Sn", "S", "S", "Sn", "Sn", "S", "S", "S", "S", "S", "S", "S", "S", "S", "S", "S", "S", "S", "S", "Ti", "Ti", "Ti", "Ti", "Ti", "Ti", "Ti", "Ti", "Ti", "Ti", "Ti", "Ti", "S", "S", "S", "S", "S", "S", "S", "S", "S", "S", "S", "S", "S", "S", "S", "S", "S", "S", "S", "S", "S", "S", "S", "S", "Ti", "Ti", "Ti", "Ti", "Ti", "Ti", "Ti", "Ti", "Ti", "Ti", "Ti", "Ti", "S", "S", "S", "S", "S", "S", "S", "S", "S", "S", "S", "S"], "positions_A": [[-14.682, -8.068, 18.678], [-12.712, -5.872, 21.595], [-14.688, -7.635, 21.254], [-12.711, -5.494, 19.054], [-14.693, -3.732, 18.684], [-12.708, -1.522, 21.574], [-14.686, -3.277, 21.249], [-12.701, -1.119, 19.037], [-14.673, 0.65, 18.688], [-12.708, 2.838, 21.595], [-14.681, 1.072, 21.264], [-12.702, 3.22, 19.055], [-10.712, -8.045, 18.69], [-8.746, -5.865, 21.6], [-10.721, -7.621, 21.265], [-8.731, -5.469, 19.063], [-10.728, -3.743, 18.672], [-8.755, -1.535, 21.599], [-10.732, -3.29, 21.244], [-8.757, -1.146, 19.061], [-10.719, 0.64, 18.687], [-8.748, 2.835, 21.584], [-10.724, 1.081, 21.256], [-8.733, 3.243, 19.049], [-6.781, 0.603, 18.674], [-4.796, 2.82, 21.584], [-6.773, 1.066, 21.24], [-4.794, 3.216, 19.046], [0.005, 0.026, 15.698], [-5.598, 1.837, 15.686], [-3.287, -0.695, 15.7], [-0.978, -3.239, 15.698], [-6.597, -1.412, 15.709], [-4.286, -3.956, 15.7], [-1.978, -6.492, 15.69], [-7.579, -4.684, 15.698], [-5.264, -7.229, 15.694], [-2.96, -9.753, 15.711], [-8.572, -7.948, 15.705], [-6.272, -10.478, 15.702], [-1.422, -1.31, 14.267], [-7.02, 0.513, 14.249], [-4.726, -2.027, 14.278], [-2.401, -4.567, 14.26], [-8.019, -2.747, 14.273], [-5.708, -5.295, 14.273], [-3.393, -7.824, 14.25], [-9.014, -6.021, 14.273], [-6.688, -8.553, 14.257], [-4.392, -11.088, 14.288], [-9.99, -9.283, 14.269], [-3.725, 1.24, 14.257], [-7.476, 2.442, 12.861], [-5.16, -0.108, 12.859], [-2.861, -2.636, 12.867], [-8.465, -0.828, 12.855], [-6.155, -3.364, 12.872], [-3.849, -5.897, 12.858], [-9.448, -4.094, 12.865], [-7.148, -6.624, 12.867], [-4.833, -9.172, 12.86], [-10.449, -7.35, 12.874], [-8.136, -9.886, 12.856], [-1.858, 0.624, 12.869], [0.0, 0.0, 9.827], [-5.609, 1.813, 9.827], [-3.299, -0.725, 9.827], [-0.99, -3.263, 9.827], [-6.599, -1.45, 9.827], [-4.289, -3.988, 9.827], [-1.98, -6.526, 9.827], [-7.589, -4.713, 9.827], [-5.279, -7.251, 9.827], [-2.97, -9.789, 9.827], [-8.578, -7.976, 9.827], [-6.269, -10.514, 9.827], [-1.43, -1.329, 8.414], [-7.039, 0.483, 8.414], [-4.729, -2.054, 8.414], [-2.42, -4.592, 8.414], [-8.029, -2.78, 8.414], [-5.719, -5.317, 8.414], [-3.409, -7.855, 8.414], [-9.018, -6.042, 8.414], [-6.709, -8.58, 8.414], [-4.399, -11.118, 8.414], [-10.008, -9.306, 8.414], [-3.739, 1.208, 8.414], [-7.479, 2.417, 7.0], [-5.169, -0.121, 7.0], [-2.86, -2.659, 7.0], [-8.469, -0.846, 7.0], [-6.159, -3.384, 7.0], [-3.849, -5.922, 7.0], [-9.458, -4.109, 7.0], [-7.149, -6.647, 7.0], [-4.839, -9.185, 7.0], [-10.448, -7.372, 7.0], [-8.139, -9.91, 7.0], [-1.87, 0.604, 7.0]]}, "structure_after_dft": {"cell_A": [[-7.919, 4.351, 0.0], [-3.959, -13.052, 0.0], [0.0, 0.0, 28.6]], "symbols": ["Sn", "Sn", "S", "S", "Sn", "Sn", "S", "S", "Sn", "Sn", "S", "S", "Sn", "Sn", "S", "S", "Sn", "Sn", "S", "S", "Sn", "Sn", "S", "S", "Sn", "Sn", "S", "S", "S", "S", "S", "S", "S", "S", "S", "S", "S", "S", "S", "S", "Ti", "Ti", "Ti", "Ti", "Ti", "Ti", "Ti", "Ti", "Ti", "Ti", "Ti", "Ti", "S", "S", "S", "S", "S", "S", "S", "S", "S", "S", "S", "S", "S", "S", "S", "S", "S", "S", "S", "S", "S", "S", "S", "S", "Ti", "Ti", "Ti", "Ti", "Ti", "Ti", "Ti", "Ti", "Ti", "Ti", "Ti", "Ti", "S", "S", "S", "S", "S", "S", "S", "S", "S", "S", "S", "S"], "positions_A": [[-14.66, -8.066, 18.611], [-12.696, -5.869, 21.539], [-14.676, -7.622, 21.182], [-12.704, -5.472, 18.992], [-14.681, -3.68, 18.628], [-12.686, -1.516, 21.542], [-14.664, -3.269, 21.199], [-12.679, -1.103, 18.991], [-14.653, 0.653, 18.608], [-12.69, 2.836, 21.555], [-14.672, 1.087, 21.176], [-12.69, 3.232, 19.01], [-10.7, -8.029, 18.612], [-8.725, -5.862, 21.562], [-10.706, -7.611, 21.179], [-8.717, -5.461, 19.016], [-10.714, -3.718, 18.617], [-8.739, -1.521, 21.528], [-10.715, -3.277, 21.19], [-8.746, -1.116, 18.979], [-10.712, 0.681, 18.622], [-8.722, 2.838, 21.556], [-10.702, 1.088, 21.191], [-8.712, 3.245, 19.008], [-6.763, 0.648, 18.625], [-4.775, 2.831, 21.529], [-6.75, 1.074, 21.197], [-4.775, 3.243, 18.978], [0.005, 0.023, 15.662], [-5.608, 1.828, 15.645], [-3.299, -0.7, 15.669], [-0.988, -3.256, 15.664], [-6.611, -1.424, 15.67], [-4.288, -3.971, 15.666], [-1.984, -6.504, 15.647], [-7.583, -4.688, 15.664], [-5.276, -7.242, 15.653], [-2.976, -9.764, 15.674], [-8.579, -7.966, 15.669], [-6.279, -10.488, 15.658], [-1.438, -1.316, 14.257], [-7.044, 0.504, 14.214], [-4.738, -2.035, 14.256], [-2.427, -4.574, 14.228], [-8.034, -2.752, 14.233], [-5.725, -5.304, 14.248], [-3.413, -7.832, 14.215], [-9.028, -6.027, 14.26], [-6.716, -8.561, 14.219], [-4.407, -11.094, 14.245], [-10.014, -9.29, 14.238], [-3.743, 1.236, 14.222], [-7.49, 2.423, 12.838], [-5.172, -0.125, 12.837], [-2.865, -2.648, 12.848], [-8.474, -0.842, 12.826], [-6.16, -3.376, 12.85], [-3.859, -5.915, 12.83], [-9.461, -4.111, 12.844], [-7.158, -6.639, 12.844], [-4.843, -9.185, 12.83], [-10.45, -7.361, 12.85], [-8.146, -9.902, 12.825], [-1.871, 0.607, 12.848], [0.0, 0.0, 9.899], [-5.609, 1.813, 9.899], [-3.299, -0.725, 9.899], [-0.99, -3.263, 9.899], [-6.599, -1.45, 9.899], [-4.289, -3.988, 9.899], [-1.98, -6.526, 9.899], [-7.589, -4.713, 9.899], [-5.279, -7.251, 9.899], [-2.97, -9.789, 9.899], [-8.578, -7.976, 9.899], [-6.269, -10.514, 9.899], [-1.43, -1.329, 8.492], [-7.039, 0.483, 8.492], [-4.729, -2.054, 8.492], [-2.42, -4.592, 8.492], [-8.029, -2.78, 8.492], [-5.719, -5.317, 8.492], [-3.409, -7.855, 8.492], [-9.018, -6.042, 8.492], [-6.709, -8.58, 8.492], [-4.399, -11.118, 8.492], [-10.008, -9.306, 8.492], [-3.739, 1.208, 8.492], [-7.479, 2.417, 7.084], [-5.169, -0.121, 7.084], [-2.86, -2.659, 7.084], [-8.469, -0.846, 7.084], [-6.159, -3.384, 7.084], [-3.849, -5.922, 7.084], [-9.458, -4.109, 7.084], [-7.149, -6.647, 7.084], [-4.839, -9.185, 7.084], [-10.448, -7.372, 7.084], [-8.139, -9.91, 7.084], [-1.87, 0.604, 7.084]]}}], "notes_on_the_results": {"notes": ["in the slab's own method the sheet's valence edge lies at −0.04 eV from the Fermi level, so with 0.1 eV of smearing holes enter that band and hold the Fermi level there; the hole barrier uses HSE06's edge with its spin–orbit shift, which lies at −0.19 eV from that one"]}, "run_times": ["starting structure from the learned potential PET-MAD (100 atoms): 55 s on 16 vCPUs (AMD EPYC).", "r²SCAN+rVV10 relaxation in our DFT code (100 atoms): 167 s on 60 vCPUs (AMD EPYC).", "r²SCAN+rVV10 single point in our DFT code (100 atoms): 92 s on 60 vCPUs (AMD EPYC).", "r²SCAN+rVV10 single points on the whole and its two parts in our DFT code (100 atoms): 120 s on 60 vCPUs (AMD EPYC)."]}